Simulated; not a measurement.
{"formula": "Ni3Pt", "space_group": "Cmmm", "property": "magnetocrystalline anisotropy and orbital moments", "method": {"name": "r²SCAN with spin–orbit coupling, in the projected form, by second variation, summed by tetrahedra, without the spins' canting", "program": "dft", "known_error": "On 20 ferromagnetic metals in our tests, given their measured structures and orders, it had the measured easy direction for 16 and the anisotropy constant within a factor of two for 10, but another order can reverse its sign. r²SCAN has no unique form for spins that can tilt. On 60 random magnets with small cells, in the DFT code but with smearing, older PAW data and coarser k-meshes, the spin–orbit part in its multicollinear form, which we trust less, differed from the projected form's by a median of 21%, and had the other sign for 6."}, "notes": ["The anisotropy field is 2K/M, the magnetic hardness is √(K/μ₀M²), and the bound on the energy product is for a coercivity as large as that field.", "With so heavy an element, second variation can be a third off a self-consistent result.", "The anisotropy is for 0 K, and includes the dipolar energy. We haven't tested the orbital moments against measurements.", "An element's sites are numbered as they come in the structure.", "The remaining notes are on the crystal's structure and ground state.", "r²SCAN can give a metal moments that are too large, or that the real one lacks, and can choose the wrong order."], "structure": {"cell": {"a": 5.127, "b": 10.31, "c": 3.597}, "sites": [["Ni", "4e", 0.25, 0.25, 0], ["Ni", "4g", 0.2366, 0, 0], ["Ni", "4j", 0, 0.1214, 0.5], ["Pt", "4j", 0, 0.3711, 0.5]], "relaxed_in": "r²SCAN", "starting_structure": "a calculated one from the Alexandria database"}, "values": {"anisotropy_constant_MJ_per_m3": 2.67, "anisotropy_energy_meV_per_magnetic_atom": 0.26, "easy_axis": "a", "hard_axis": "c", "direction_is_clear_of_the_k_point_error": true, "anisotropy_field_T": 9.8, "magnetic_hardness_parameter": 2.68, "bound_on_the_energy_product_kJ_per_m3": 93, "spin_magnetisation_T": 0.68, "orbital_moments_μB": {"spins along a": {"Ni1": 0.025, "Ni2": 0.033, "Ni3": 0.063, "Pt": 0.099}, "spins along b": {"Ni1": 0.025, "Ni2": 0.038, "Ni3": 0.041, "Pt": 0.113}}}, "measured": ["Measured on Ni0.75Pt0.25 (alloy): saturation moment per atom 0.44 μB."], "ground_state": {"method": "r²SCAN", "program": "dft", "energy_above_hull_meV_per_atom": 13, "magnetic_order": "ferromagnetic"}, "notes_on_the_results": {"notes": ["Spin–orbit coupling is added to the collinear state by second variation. In r²SCAN the spin moments within atomic spheres are Ni1 0.88, Ni2 0.89, Ni3 0.90, Pt 0.34 μB. The magnetic atoms are taken to be those of Ni1, Ni2 and Ni3.", "The easiest direction is a. Spins along b cost 0.264 meV per magnetic atom more, and along c, the hardest, 0.276. The barrier between the first two is K = 2.67 MJ/m³, to within about 0.17 from the k-points and how they are summed.", "In meV per magnetic atom, the energy along b less that along a is made of +0.299 from spin–orbit coupling in second variation with smearing, −0.035 from removing the smearing and −0.001 from the dipolar fields between the atoms (without a sample's shape). Half the change in each element's spin–orbit energy is Ni −0.033, Pt +0.301. That splits what two elements cause together equally between them, and would add up to the first part if second order were exact.", "Orbital moments are means over a site's atoms, projected on orthogonalised (Löwdin) atomic orbitals, in second variation, and positive where parallel to the atom's spin.", "The dipolar part is summed over the spin density of the run without spin–orbit coupling. It leaves out each atom's field on itself, taking an atom to be all the points that lie nearest to it. With touching spheres as the atoms, it would be +0.000 meV per magnetic atom, in place of −0.001.", "In its projected form, r²SCAN sees the spin density only along the direction that is being tested, so a tilt of the spins away from that direction has no exchange field. Symmetry lets the spins cant when they lie along some of these directions. The projected form leaves out the energy of that canting, which can exceed the whole anisotropy, and reverse its sign.", "The finest k-mesh has 10,368 points. The directions' energies are summed on it by tetrahedra, which have no smearing but converge more slowly with the k-mesh. The density, the spin and orbital moments and the elements' shares have a Gaussian smearing of 0.1 eV. The PAW data and the cutoff, of 627 eV, are the defaults of the DFT code.", "The remaining notes are on the crystal's structure and ground state.", "The crystal lies 13 meV per atom above another structure of this formula, one from the Materials Project in space group Pm-3m."]}, "run_times": {"this_property": ["r²SCAN single point (8 atoms, 384 k-points, spin-polarised): 1.7 min on 4 vCPUs (Intel Xeon).", "NumPy and SciPy, dipolar sum over the spin density: 7 s on 4 vCPUs (Intel Xeon).", "r²SCAN single point with force-theorem magnetic anisotropy, continued from the converged state, 2 runs (8 atoms, 384 k-points, spin-polarised): 11 min (3,072-point k-mesh for the non-self-consistent bands) and 31 min (10,368-point k-mesh for the non-self-consistent bands) on 4 vCPUs (Intel Xeon).", "Together these used 2.9 vCPU-hours."]}}